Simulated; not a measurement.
{"material": "Two layers of PtSSe (S–Pt–Se from the bottom), antiparallel", "series": ["One layer on PtSSe (S–Pt–Se from the bottom), antiparallel, on a common lattice: the upper layer changes", "PtSSe (S–Pt–Se from the bottom) on one layer, antiparallel, on a common lattice: the lower layer changes"], "method": "Plane-wave PAW DFT in VASP, with static nuclei and a dipole correction, for a free-standing stack. It's relaxed in r²SCAN+rVV10 at 400 eV and 12×12 k-points, and again in each of rev-vdW-DF2, optB86b-vdW and LDA, on that method's own lattice. The lattice is the lone layer's. HSE06-D3(BJ) gives single points on the r²SCAN+rVV10 structures, at 350 eV and 9×9 k-points. Levels are generalised Kohn–Sham ones, on the mesh and the lines of symmetry, or for HSE06 on its mesh and at the main method's edges and valleys. Spin–orbit coupling is left out unless it's named, and starts with spin were tried in r²SCAN+rVV10. Each layer's type of structure is assumed, and it may never have been made in that form. The whole upper layer is shifted along the cell's long diagonal, and at each shift only its mean place in the plane is held. Each stacking keeps its symmetry, which in the hollows is threefold. Barriers and stresses are read from a Fourier series through those energies and slopes. Real bilayers switch by moving their walls, so the barrier gives no coercive field. The FFT grids are set by hand, so that compared runs share them, and VASP warns wherever one is under its accurate size.", "definitions": "In the eclipsed stacking the facing anions lie over each other, and the hollow ones are a third and two thirds of the cell's long diagonal from it. A stacking's letters are its planes' sites from the bottom, with capitals for the anions and a space between layers. Two layers are parallel if the sites run the same way from the first plane of each to its second. The binding energy is against the layers alone on the same lattice, per area of one interface, and a spacing is between the facing planes of atoms. The potential's step is the electrostatic potential in the vacuum above less that below, and so is positive where the dipole points up. An electron's vacuum level is that much higher below than above. The polarisation is the dipole per area, which is ε₀ times the step. The moved electrons are those that cross the middle of a gap as the layers are put together.", "known_errors": ["Against measurements, r²SCAN+rVV10's mean absolute error, as a share of their mean, is 16% for the steps of BN's and four dichalcogenides' parallel stacks of 2 to 6 layers (chiefly Wang et al., arXiv:2108.07659, and Cao et al., arXiv:2407.20303; 14 values, mostly too low; 18% in changes between like cases, with 13 of 16 the right way; mark met); 2.8% for a BN bilayer's steps up to 1.7 GPa (arXiv:2609.30491; 5 values, mostly too high; 13% in changes between like cases, with 10 of 10 the right way; mark met); 6% for the splittings at K between the layers of WSe₂ (2 values; 36% in changes between like cases, with 1 of 1 the right way; mark met); 7% for bilayers' shear modes (10 values, mostly too low; 29% in changes between like cases, with 4 of 4 the right way; mark met); 6% for their breathing modes (7 values, mostly too low; 48% in changes between like cases, with 5 of 5 the right way; mark met); 51% for a shear wall's width in WS₂ (Weston et al., arXiv:1911.12664, who don't define it; 1 value, too high; mark missed); 0.3% for hexagonal layers' lattice constants, against their bulk crystals' (11 values, mostly too high; 2.2% in changes between like cases, with 53 of 53 the right way; mark met); 1.6% for the distances between layers' middles, against their bulk crystals' (13 values, mostly too high; 3.4% in changes between like cases, with 67 of 67 the right way; mark met). The marks are our own, and were set beforehand.", "Barriers and binding energies weren't checked against measurements. In an early sample of these bilayers, the bridge's energy differs from the RPA's by 6% (40 cases, and 30% at worst) in r²SCAN+rVV10, and by 77% (40 cases, mostly above, and 124% at worst) in HSE06-D3(BJ). Neither the RPA nor HSE06-D3(BJ) has its own spacings, on which that energy depends steeply.", "The LDA has no long-range dispersion. Its binding energies in an early sample of bilayers differ from r²SCAN+rVV10's by 34% (144 cases, mostly below, and 50% at worst).", "In an early sample, Quantum ESPRESSO differs from VASP by 7% (47 cases, mostly below, and at worst −9.9 against +1.9 mV) in the step, and 11% (56 cases, mostly below, and 18% at worst) in the bridge's energy. Each such percentage is the sum of the differences' sizes over the sum of the values'. A later case can differ by more than the sample's worst.", "A Janus layer's own step differs between the codes through Quantum ESPRESSO's potentials, which were made for PBE. In one MoSSe layer its step is 11% under VASP's with PseudoDojo's and 5% over with SG15's, while harder potentials move VASP's by under 2%.", "Band edges and gaps weren't checked against measurements. These methods' gaps, HSE06's included, are usually under a free layer's quasiparticle gap."], "layers_from_the_bottom": [{"layer": "PtSSe (S–Pt–Se from the bottom)", "structure": "octahedral (T)", "r²SCAN+rVV10": {"own_lattice_constant_A": 3.607, "strain_percent": 0.0, "size_of_its_own_step_V": 0.737}}], "symmetry": "The two hollow stackings aren't related by symmetry, so they can differ in energy, and their dipoles needn't be opposite.", "lattice_constant_A": {"r²SCAN+rVV10": 3.607, "rev-vdW-DF2": 3.628, "optB86b-vdW": 3.625, "LDA": 3.596}, "binding_energy_in_the_lower_hollow_meV_per_A2": {"r²SCAN+rVV10": 20.57, "LDA": 16.9}, "stackings": {"first hollow": {"sites": "AbC AcB", "spacing_A": {"r²SCAN+rVV10": 2.966, "rev-vdW-DF2": 2.818, "optB86b-vdW": 2.826, "LDA": 2.659}, "potential's_step_mV": {"r²SCAN+rVV10": 1339.5, "rev-vdW-DF2": 1254.4, "optB86b-vdW": 1265.5, "LDA": 1214.4, "HSE06-D3(BJ)": 1480.2}, "upward_force_left_on_the_upper_layer_eV_per_A_per_cell": {"HSE06-D3(BJ)": -0.144}, "electrons_moved_up_1e12_per_cm2": {"r²SCAN+rVV10": [3.62]}, "shear_mode_of_rigid_layers_per_cm": {"r²SCAN+rVV10": 16.8, "rev-vdW-DF2": 18.1, "optB86b-vdW": 18.0, "LDA": 20.2}, "breathing_mode_of_rigid_layers_per_cm": {"r²SCAN+rVV10": 26.8, "rev-vdW-DF2": 28.5, "optB86b-vdW": 28.2, "LDA": 31.9}, "gap_eV": {"r²SCAN+rVV10": 0.945, "rev-vdW-DF2": 0.679, "rev-vdW-DF2 with spin–orbit coupling": 0.581, "optB86b-vdW": 0.701, "LDA": 0.559, "HSE06": 1.394}, "valence_and_conduction_edges_against_the_vacuum_above_eV": {"r²SCAN+rVV10": [-5.142, -4.197], "rev-vdW-DF2": [-5.038, -4.359], "rev-vdW-DF2 with spin–orbit coupling": [-4.97, -4.389], "optB86b-vdW": [-4.995, -4.294], "LDA": [-4.926, -4.367], "HSE06": [-5.3, -3.906]}, "their_places": {"r²SCAN+rVV10": ["0.25 of the way from Γ to K, with 60% and 40% on the layers from the bottom", "0.77 of the way from Γ to K, with 7% and 93% on the layers from the bottom"], "rev-vdW-DF2 with spin–orbit coupling": ["0.25 of the way from Γ to K, with 63% and 37% on the layers from the bottom", "0.50 of the way from Γ to M, with 23% and 77% on the layers from the bottom"], "HSE06": ["0.23 of the way from Γ to K, with 60% and 40% on the layers from the bottom", "0.50 of the way from Γ to M, with 16% and 84% on the layers from the bottom"]}}, "second hollow": {"sites": "AbC BaC", "energy_over_the_first_hollow_meV_per_cell": {"r²SCAN+rVV10": -9.18, "optB86b-vdW": -11.41, "LDA": -15.74, "HSE06-D3(BJ)": -14.36}, "spacing_A": {"r²SCAN+rVV10": 2.919, "rev-vdW-DF2": 2.77, "optB86b-vdW": 2.778, "LDA": 2.61}, "potential's_step_mV": {"r²SCAN+rVV10": 1159.8, "rev-vdW-DF2": 1065.9, "optB86b-vdW": 1079.2, "LDA": 968.7, "HSE06-D3(BJ)": 1295.9}, "upward_force_left_on_the_upper_layer_eV_per_A_per_cell": {"HSE06-D3(BJ)": -0.146}, "electrons_moved_up_1e12_per_cm2": {"r²SCAN+rVV10": [9.88]}, "shear_mode_of_rigid_layers_per_cm": {"r²SCAN+rVV10": 18.6, "rev-vdW-DF2": 20.2, "optB86b-vdW": 20.0, "LDA": 22.5}, "breathing_mode_of_rigid_layers_per_cm": {"r²SCAN+rVV10": 27.3, "rev-vdW-DF2": 29.5, "optB86b-vdW": 29.2, "LDA": 33.4}, "gap_eV": {"r²SCAN+rVV10": 1.011, "rev-vdW-DF2": 0.709, "rev-vdW-DF2 with spin–orbit coupling": 0.64, "optB86b-vdW": 0.731, "LDA": 0.618, "HSE06": 1.437}, "valence_and_conduction_edges_against_the_vacuum_above_eV": {"r²SCAN+rVV10": [-5.209, -4.198], "rev-vdW-DF2": [-5.104, -4.395], "rev-vdW-DF2 with spin–orbit coupling": [-5.054, -4.414], "optB86b-vdW": [-5.06, -4.328], "LDA": [-5.01, -4.392], "HSE06": [-5.367, -3.93]}, "their_places": {"r²SCAN+rVV10": ["0.23 of the way from Γ to K, with 53% and 47% on the layers from the bottom", "0.50 of the way from Γ to M, with 24% and 76% on the layers from the bottom"], "rev-vdW-DF2 with spin–orbit coupling": ["0.24 of the way from Γ to K, with 51% and 49% on the layers from the bottom", "0.50 of the way from Γ to M, with 28% and 72% on the layers from the bottom"], "HSE06": ["0.23 of the way from Γ to K, with 55% and 45% on the layers from the bottom", "0.50 of the way from Γ to M, with 20% and 80% on the layers from the bottom"]}}, "bridge": {"sites": "midway between the hollows", "energy_over_the_first_hollow_meV_per_cell": {"r²SCAN+rVV10": 19.34, "LDA": 25.59, "HSE06-D3(BJ)": 33.94}, "spacing_A": {"r²SCAN+rVV10": 3.087, "LDA": 2.786}, "potential's_step_mV": {"r²SCAN+rVV10": 1272.3, "LDA": 1111.2, "HSE06-D3(BJ)": 1414.9}, "upward_force_left_on_the_upper_layer_eV_per_A_per_cell": {"HSE06-D3(BJ)": -0.134}}, "eclipsed": {"sites": "AbC CbA", "energy_over_the_first_hollow_meV_per_cell": {"r²SCAN+rVV10": 100.03, "optB86b-vdW": 113.3, "LDA": 120.43, "HSE06-D3(BJ)": 182.47}, "spacing_A": {"r²SCAN+rVV10": 3.785, "rev-vdW-DF2": 3.686, "optB86b-vdW": 3.684, "LDA": 3.658}, "potential's_step_mV": {"r²SCAN+rVV10": 1371.7, "rev-vdW-DF2": 1292.7, "optB86b-vdW": 1307.8, "LDA": 1241.4, "HSE06-D3(BJ)": 1507.4}, "upward_force_left_on_the_upper_layer_eV_per_A_per_cell": {"HSE06-D3(BJ)": -0.099}}}, "sliding_between_the_hollows": {"change_in_the_step_from_the_first_to_the_second_mV": {"r²SCAN+rVV10": -179.7, "rev-vdW-DF2": -188.5, "optB86b-vdW": -186.3, "LDA": -245.7, "HSE06-D3(BJ)": -184.4}, "half_the_change_in_polarisation_pC_per_m": {"r²SCAN+rVV10": 0.795, "rev-vdW-DF2": 0.834, "optB86b-vdW": 0.825, "LDA": 1.088, "HSE06-D3(BJ)": 0.816}, "methods_agree_on_that_change's_sign": "yes", "methods_agree_on_the_lower_hollow": "yes", "barrier_from_the_lower_hollow_meV_per_cell": {"r²SCAN+rVV10": 28.68, "LDA": 41.66}, "barrier_from_the_lower_hollow_meV_per_A2": {"r²SCAN+rVV10": 2.546, "LDA": 3.719}, "barrier_from_the_higher_hollow_meV_per_cell": {"r²SCAN+rVV10": 19.49, "LDA": 25.92}, "largest_shear_stress_out_of_the_lower_hollow_MPa": {"r²SCAN+rVV10": 593.0, "optB86b-vdW": 675.0, "LDA": 855.0}}, "r²SCAN+rVV10_along_the_long_diagonal": {"shift_from_the_eclipsed_stacking_A": [0.0, 1.041, 2.082, 2.603, 3.123, 3.644, 4.164, 5.206], "energy_meV_per_cell": [100.03, 66.63, 0.0, 12.09, 19.34, 6.4, -9.18, 65.62], "spacing_A": [3.785, 3.453, 2.966, 3.036, 3.087, 3.002, 2.919, 3.446], "potential's_step_mV": [1371.7, 1339.4, 1339.5, 1320.0, 1272.3, 1202.9, 1159.8, 1312.5]}, "r²SCAN+rVV10_structure_in_the_second_hollow": {"cell_A": [[3.1233, -1.8033, 0.0], [3.1233, 1.8033, 0.0], [0.0, 0.0, 23.0]], "fractional_positions": {"S": "0.0000 0.0000 0.3245; 0.3333 0.3333 0.5635", "Pt": "0.3333 0.3333 0.3779; 0.0000 0.0000 0.6166", "Se": "0.6667 0.6667 0.4366; 0.6667 0.6667 0.6756"}}, "run_times": ["r²SCAN+rVV10 relaxation in VASP, 6 runs (3 to 6 atoms): 78 to 282 s each on 8 vCPUs (AMD EPYC).", "r²SCAN+rVV10 relaxation in VASP, 6 runs (6 atoms): 311 to 691 s each on 16 vCPUs (AMD EPYC, Intel Xeon).", "r²SCAN+rVV10 single point and bands in VASP, 2 runs (6 atoms): 115 to 123 s each on 16 vCPUs (AMD EPYC).", "r²SCAN+rVV10 single points in VASP, 2 runs (6 atoms): 483 to 528 s each on 8 vCPUs (AMD EPYC).", "rev-vdW-DF2 relaxation in VASP, 10 runs (3 to 6 atoms): 50 to 440 s each on 8 vCPUs (AMD EPYC, Intel Xeon).", "rev-vdW-DF2 single point and bands in VASP, 2 runs (6 atoms): 83 to 111 s each on 8 vCPUs (AMD EPYC, Intel Xeon).", "rev-vdW-DF2 single point and bands with spin–orbit coupling in VASP, 2 runs (6 atoms): 232 to 264 s each on 16 vCPUs (AMD EPYC).", "rev-vdW-DF2 single points in VASP, 2 runs (6 atoms): 233 to 337 s each on 8 vCPUs (AMD EPYC, Intel Xeon).", "optB86b-vdW relaxation in VASP, 10 runs (3 to 6 atoms): 41 to 398 s each on 8 vCPUs (AMD EPYC, Intel Xeon).", "optB86b-vdW single point and bands in VASP, 2 runs (6 atoms): 65 to 82 s each on 8 vCPUs (AMD EPYC).", "optB86b-vdW single points in VASP, 2 runs (6 atoms): 334 to 339 s each on 8 vCPUs (AMD EPYC).", "LDA relaxation in VASP, 10 runs (3 to 6 atoms): 28 to 323 s each on 8 vCPUs (AMD EPYC, Intel Xeon).", "LDA single point and bands in VASP, 2 runs (6 atoms): 58 to 95 s each on 8 vCPUs (AMD EPYC, Intel Xeon).", "LDA single points in VASP, 2 runs (6 atoms): 131 to 203 s each on 8 vCPUs (AMD EPYC).", "HSE06-D3(BJ) single point in VASP, 4 runs (6 atoms): 786 to 2,032 s each on 32 vCPUs (AMD EPYC, Intel Xeon).", "r²SCAN+rVV10 single points with spin in VASP, 2 runs (6 atoms): 416 to 527 s each on 8 vCPUs (AMD EPYC).", "r²SCAN+rVV10 single points of the layers, together and alone, in VASP, 2 runs (6 atoms): 151 to 232 s each on 8 vCPUs (AMD EPYC)."]}